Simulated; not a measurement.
{"formula": "BaSr3Sb2O", "space_group": "I4mm", "property": "lattice thermal conductivity", "of": {"temperature_K": 600}, "method": {"name": "the phonons' Boltzmann equation with three-phonon, four-phonon and isotope scattering, and wave-like tunnelling between branches, on forces from r²SCAN+rVV10", "program": "The DFT code, phono3py 4.13 and FourPhonon 1.3, with our own scripts for the force constants", "known_error": "In our test of r²SCAN near 300 K on 7 crystals with such strongly damped phonons, it was typically a factor of 1.4 from the measured value, and mostly too low."}, "notes": ["The crystal is taken as perfectly ordered, and any mixing of its elements on one kind of site, as in a solid solution, would usually lower the conductivity, and greatly if their masses differ widely.", "The conductivity is a mean over directions, for the perfect lattice as it is at 0 K, whether or not that survives to this temperature.", "The force constants were fitted to the forces in 148 randomly displaced supercells, with Born charges found by perturbation theory with r²SCAN.", "The strongest bonds set the cubic forces' share, which says little of a loosely held atom.", "The carriers' medians are weighted by the heat that each mode carries, and that of the free path needn't be the product of the other two. These medians follow whichever modes still carry the heat, so more scattering can raise them.", "The carriers' speed along a direction is only its part that way, and the figures that name no direction are of the mean.", "Branches are counted from the lowest at each wavevector.", "The phonons' mesh has 1,350 wavevectors, and a listed mode's share of the heat is that of all its equivalent wavevectors together. The modes nearest Γ also stand for the longer waves that the mesh misses, so their shares, and those of the lowest frequencies, depend on the mesh. The four-phonon rates are sampled at random, so the lifetime and share of a mode that is scattered mostly that way can be far off.", "Tunnelling between branches is in the conductivity, and is left out of the shares of the heat and of the medians.", "An element's sites are numbered in the order in which the structure lists them.", "Wavevectors q are in the reciprocal axes of the conventional cell.", "The values leave out spin–orbit coupling.", "The remaining notes are on the crystal's structure and ground state.", "Without spin–orbit coupling, a narrow gap in r²SCAN+rVV10 of a compound of Sb, Te, Hg or Tl can be too wide as well as too narrow.", "With spin–orbit coupling a gap in r²SCAN+rVV10 is usually too narrow, so it needn't be nearer the real one than the gap without."], "caution": "Some of these results are doubtful; see the notes after them.", "structure": {"cell": {"a": 5, "c": 17.686}, "sites": [["Ba", "2a", 0, 0, 0], ["Sr", "2a", 0, 0, 0.3366], ["Sr", "4b", 0, 0.5, 0.1767], ["Sb", "2a", 0, 0, 0.5397], ["Sb", "2a", 0, 0, 0.8085], ["O", "2a", 0, 0, 0.1905]], "relaxed_in": "r²SCAN+rVV10", "starting_structure": "a calculated one, made by putting other elements into a structure from the Materials Project or the Crystallography Open Database and relaxing it with the learned potential PET-OMat"}, "values": {"conductivity_W_per_m_K": 1.3, "conductivity_by_axis_W_per_m_K": {"a": 1.6, "b": 1.6, "c": 0.76}, "isotopically_pure_conductivity_W_per_m_K": 1.3, "conductivity_in_100_nm_grains_W_per_m_K": 1.1, "conductivity_by_axis_within_one_100_nm_grain_W_per_m_K": {"a": 1.3, "b": 1.3, "c": 0.54}, "frequency_below_which_heat_is_carried_in_100_nm_grains_cm-1": {"50%": 51, "90%": 151}, "percent_of_heat_by_the_lowest_three_branches_in_100_nm_grains": 63, "lattice_thermal_diffusivity_mm2_per_s": 1.0, "isochoric_heat_capacity_MJ_per_m3_K": 1.3, "heat_carriers": {"median_free_path_nm": 12, "median_speed_km_per_s": 2.1, "median_lifetime_ps": 5.2, "percent_of_heat_capacity_that_carries_half_the_heat": 1.6}, "heat_carriers_along_the_best_direction": {"median_speed_km_per_s": 1.7, "median_lifetime_ps": 4.7, "percent_of_heat_capacity_that_carries_half_the_heat": 1.3}, "heat_carriers_along_the_worst_direction": {"median_speed_km_per_s": 1.8, "median_lifetime_ps": 15, "percent_of_heat_capacity_that_carries_half_the_heat": 0.15}, "frequency_below_which_heat_is_carried_cm-1": {"50%": 43, "90%": 131}, "percent_of_heat_by_frequency_cm-1": {"0 to 25": 25, "25 to 50": 32, "50 to 75": 20, "75 to 100": 6, "100 to 125": 6, "125 to 150": 3, "150 to 175": 2, "175 to 200": 1, "200 to 225": 0, "225 to 250": 0, "over 250": 5}, "percent_of_heat_by_branch": {"1": 26, "2": 22, "3": 23, "4": 3, "5": 5, "6": 1, "7 to 21": 20}, "modes_that_carry_the_most_heat": [{"branch": 1, "at": "q = (1/15, 0, 0)", "equivalent_wavevectors": 4, "frequency_cm-1": 10, "speed_km_per_s": 2.2, "lifetime_ps": 120, "percent_of_heat": 4.2}, {"branch": 3, "at": "q = (1/15, 0, 1/3)", "equivalent_wavevectors": 8, "frequency_cm-1": 28, "speed_km_per_s": 3.5, "lifetime_ps": 17, "percent_of_heat": 3.5}, {"branch": 3, "at": "q = (1/15, 0, 0)", "equivalent_wavevectors": 4, "frequency_cm-1": 18, "speed_km_per_s": 4.1, "lifetime_ps": 27, "percent_of_heat": 3.2}, {"branch": 3, "at": "q = (1/15, 1/15, 1/3)", "equivalent_wavevectors": 8, "frequency_cm-1": 34, "speed_km_per_s": 3.6, "lifetime_ps": 11, "percent_of_heat": 2.0}, {"branch": 3, "at": "q = (0, 0, 1/3)", "equivalent_wavevectors": 2, "frequency_cm-1": 23, "speed_km_per_s": 3.6, "lifetime_ps": 23, "percent_of_heat": 1.7}, {"branch": 2, "at": "q = (1/15, 0, 1/3)", "equivalent_wavevectors": 8, "frequency_cm-1": 18, "speed_km_per_s": 2.4, "lifetime_ps": 19, "percent_of_heat": 1.7}, {"branch": 1, "at": "q = (1/15, 0, 1/3)", "equivalent_wavevectors": 8, "frequency_cm-1": 17, "speed_km_per_s": 2.2, "lifetime_ps": 21, "percent_of_heat": 1.7}, {"branch": 3, "at": "q = (2/15, 1/15, 1/3)", "equivalent_wavevectors": 16, "frequency_cm-1": 46, "speed_km_per_s": 3.5, "lifetime_ps": 5.8, "percent_of_heat": 1.7}], "heat_capacity_weighted_anharmonic_linewidth_percent_of_frequency": 5.4, "cubic_forces_at_classical_thermal_displacements_percent_of_harmonic": 24, "four_phonon_percent_of_heat_carrying_phonons_scattering": 15, "tunnelling_percent_of_conductivity": 10}, "ground_state": {"method": "r²SCAN+rVV10", "program": "dft", "energy_above_hull_meV_per_atom": 0, "magnetic_order": "none"}, "notes_on_the_results": {"notes": ["The conductivity would be 23% higher without four-phonon scattering, and 2% lower in the relaxation-time approximation.", "Our own correction for the longest sound waves, which phono3py's mesh samples poorly, gives 10% of the conductivity.", "The grains' walls are taken to scatter every phonon. The conductivity in grains includes 0.13 W/(m K) of tunnelling, which was calculated again with the walls' scattering added to the modes' widths. The values by axis within one grain include tunnelling.", "Tunnelling isn't calculated again for the mean values without four-phonon scattering and with one isotope of each element, but is held at 0.13 W/(m K).", "By the fitted force constants, the lowest optical mode at Γ is 61 cm⁻¹, moving the atoms mostly perpendicular to c, with 45% of its kinetic energy on Ba, 40% on Sb (26% on Sb2 and 14% on Sb1) and 15% on Sr; and the lowest mode of the waves that double the cell, at the zone-boundary point q = (0, 0, 1), is 30 cm⁻¹, moving the atoms mostly perpendicular to c, with 41% of its kinetic energy on Sb (21% on Sb2 and 20% on Sb1), 38% on Sr (31% on Sr2) and 18% on Ba. Under 40 cm⁻¹ the fit can be off by tens of cm⁻¹, and can hide a weak instability. A mode can be low because its atoms are heavy, so these shares needn't show which atom is held most loosely.", "At 600 K its phonons are strongly damped. Heat then also shifts their frequencies, which is left out, and can change the value by a third or more.", "A separate calculation of its harmonic spectrum, by frozen waves, found no imaginary mode at its own wavevectors."]}, "run_times": {"this_property": ["Drawing of randomly displaced supercells: 1 s on 4 vCPUs (AMD EPYC).", "r²SCAN+rVV10 single point, 120 runs: from 8 s (28 atoms, 8 k-points) to 21 s (35 atoms, 12 k-points) on 16 vCPUs, summing to 24 min.", "r²SCAN+rVV10 single point, 32 runs (21 atoms, 12 k-points): 18 to 29 s each on 4 vCPUs (AMD EPYC), summing to 12 min.", "r²SCAN DFPT permittivity and Born charges with their ground state (7 atoms, 100 k-points, further k-points of its own for the field's response): 35 s on 16 vCPUs (AMD EPYC).", "phono3py and FourPhonon, phonon Boltzmann transport with three-phonon scattering and randomly sampled four-phonon processes, after a fit of force constants to given forces (7 atoms, 1,350 three-phonon q-points): 3.3 min on 16 vCPUs (AMD EPYC).", "Together these used 8.4 vCPU-hours."]}}